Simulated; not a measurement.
{"formula": "Ba2AlGe3", "space_group": "Fmmm", "property": "electric field gradients and quadrupole couplings", "method": {"name": "r²SCAN", "program": "dft", "known_error": "In our tests on 74 crystals, 83 quadrupole couplings of various elements lay typically 10% from the measured ones, and within 25% four times in five, though small ones can be far off."}, "caution": "Some of these results are doubtful; see the notes after them.", "values": {"sites": null}, "structure": {"cell": {"a": 8.833, "b": 10.134, "c": 15.103}, "sites": [["Ba", "8f", 0.25, 0.25, 0.25], ["Ba", "8h", 0, 0.2397, 0], ["Al", "8i", 0, 0, 0.3351], ["Ge", "8i", 0, 0, 0.1687], ["Ge", "16n", 0.2444, 0, 0.4159]], "relaxed_in": "r²SCAN", "starting_structure": "a calculated one from the Alexandria database"}, "ground_state": {"method": "r²SCAN", "program": "dft", "energy_above_hull_meV_per_atom": 73, "magnetic_order": "none"}, "notes_on_the_results": {"notes": ["The gradients are for atoms at rest. Vzz is the tensor's principal value of largest size, in 10²¹ V/m², and η its asymmetry. C_Q is the size of eQVzz/h, for ²⁷Al, which has spin 5/2 and Q = +146.6 mb (Stone, IAEA, INDC(NDS)-0833, 2021). A site's number counts its element's sites in the structure's order. None is given as a value, since a gradient at Al didn't settle.", "The gradient at Al didn't settle, since its Vzz of about +0.04 changes by 0.09 on a coarser mesh of k-points.", "Vzz at other sites: Ba1 −0.47 (with η = 0.88, so of unsure sign), Ba2 +1.31, Ge1 −10.3 (with η = 0.84, so of unsure sign), Ge2 −9.61.", "At another element's site that isn't called unsure, a coarser mesh of k-points may change the gradient by up to a quarter, or by 0.04 × 10²¹ V/m² where it is small."]}, "run_times": {"this_property": ["r²SCAN single point with electric field gradients, 2 runs (12 atoms): 16 s (288 k-points) and 24 s (600 k-points) on 16 vCPUs (Intel Xeon)."]}}